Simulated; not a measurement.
{"formula": "HgBeTe2", "space_group": "Cm", "property": "relaxed structure and formation energy", "method": {"name": "r²SCAN+rVV10", "program": "dft", "known_error": "On compounds with a large volume per atom in our tests, it missed measured formation enthalpies by 0.06 eV per atom and volumes by 1.7% on average. Its competing phases and elements may have used any of our builds. Put on one zero, their energies agreed within 0.13 meV per atom in nine of ten, but about one magnetic run in fifty ended in another state."}, "notes": ["A learned potential took the relaxation's first steps, and DFT finished it. No distortion of lower symmetry was looked for, except any that an order of spins or orbitals brings, so the crystal may be unstable against one.", "The values with spin–orbit coupling rest on a further run, with no atom moved. All the others leave it out.", "The hull is built from a list of measured and predicted phases of these elements, in the same method. Most of those were relaxed by a learned potential and then loosely by DFT, which in a few left the potential's cell as it was.", "A label such as Hg1 counts that element's sites, in the structure's order.", "The formation energy is relative to solid Hg, hcp Be and trigonal Te.", "Our list of phases has no other structure of this formula, so none was compared.", "Without spin–orbit coupling, a narrow gap in r²SCAN+rVV10 of a compound of Sb, Te, Hg or Tl can be too wide as well as too narrow.", "With spin–orbit coupling a gap in r²SCAN+rVV10 is usually too narrow, so it needn't be nearer the real one than the gap without."], "structure": {"cell": {"a": 14.12, "b": 4.239, "c": 7.535, "beta": 98.85}, "sites": [["Hg", "2a", 0, 0, 0], ["Hg", "2a", 0.2409, 0, 0.722], ["Be", "2a", 0.4896, 0, 0.47], ["Be", "2a", 0.7483, 0, 0.2392], ["Te", "2a", 0.2015, 0, 0.0754], ["Te", "2a", 0.4415, 0, 0.7651], ["Te", "2a", 0.6643, 0, 0.5006], ["Te", "2a", 0.9237, 0, 0.3214]], "relaxed_in": "r²SCAN+rVV10", "before_relaxation": {"source": "a calculated one from the Alexandria database", "space_group": "Cm", "cell": {"a": 14.301, "b": 4.29, "c": 7.635, "beta": 98.73}, "sites": [["Hg", "2a", 0, 0, 0], ["Hg", "2a", 0.2399, 0, 0.7259], ["Be", "2a", 0.489, 0, 0.4709], ["Be", "2a", 0.7482, 0, 0.2443], ["Te", "2a", 0.2019, 0, 0.0821], ["Te", "2a", 0.4408, 0, 0.7641], ["Te", "2a", 0.663, 0, 0.5022], ["Te", "2a", 0.9232, 0, 0.3238]]}}, "values": {"formation_energy_eV_per_atom": -0.276, "energy_above_hull_meV_per_atom": 35, "cohesive_energy_eV_per_atom": 2.69, "band_gap_eV": 1.14, "gap_is_direct": true, "least_direct_gap_eV": 1.14, "density_g_per_cm3": 6.93, "volume_Å3_per_atom": 27.85, "magnetic_order": "none", "formation_energy_with_spin_orbit_eV_per_atom": -0.281, "band_gap_with_spin_orbit_eV": 0.96, "least_direct_gap_with_spin_orbit_eV": 0.96, "dimensions_of_bonding": 3, "is_polar": true, "nearest_neighbours_Å": {"Be–Te": 2.42, "Hg–Te": 2.8}, "neighbours": {"Hg1 and Hg2": "4 Te at 2.80 to 2.81 Å [HgTe₄ tetrahedron, angles 98 to 117°]", "Be1 and Be2": "4 Te at 2.42 to 2.51 Å [BeTe₄ tetrahedron, angles 106 to 117°]", "Te1 and Te3": "2 Be at 2.44 to 2.49 Å (117 to 122° apart) and 2 Hg at 2.80 to 2.81 Å", "Te2": "1 Be at 2.42 Å and 3 Hg at 2.80 Å", "Te4": "3 Be (1 at 2.46 and 2 at 2.51 Å) and 1 Hg at 2.80 Å"}, "lowest_mixture_of_other_formulas": [{"formula": "BeTe", "space_group": "F-43m", "share_of_atoms": 0.5, "formation_energy_eV_per_atom": -0.461, "structure_is_from": "the Materials Project"}, {"formula": "HgTe", "space_group": "F-43m", "share_of_atoms": 0.5, "formation_energy_eV_per_atom": -0.161, "structure_is_from": "the Materials Project"}], "energy_above_that_mixture_meV_per_atom": 35}, "notes_on_the_results": {"notes": ["Through its 4 Te, each Hg shares corners with 5 Hg (Hg–Te–Hg 98 to 106°) and 7 Be. Through its 4 Te, each Be shares corners with 7 Hg and 5 Be (Be–Te–Be 114 to 122°).", "No moments survive from a start with parallel spins.", "The band gap is direct, at Γ."]}, "run_times": {"relaxation_and_ground_state": ["The learned potential PET-MAD, first guess at the structure, which DFT may not use (8 atoms): 9 s on 4 vCPUs (AMD EPYC).", "r²SCAN+rVV10 single point, 3 runs (8 atoms): from 10 s (36 k-points) to 26 s (200 k-points) on 4 vCPUs (AMD EPYC), summing to 57 s.", "r²SCAN+rVV10 relaxation (8 atoms, 48 k-points, 5 steps): 20 s on 4 vCPUs (AMD EPYC).", "r²SCAN+rVV10 single point with band energies (8 atoms, 48 k-points, bands at 97 k-points): 13 s on 16 vCPUs (AMD EPYC).", "r²SCAN+rVV10 single point with band energies (8 atoms, 48 k-points, bands at 17 k-points): 15 s on 4 vCPUs (AMD EPYC).", "r²SCAN+rVV10+SOC single point with band energies, 2 runs (8 atoms, 36 k-points): 13 s (bands at 9 k-points) and 13 s (with a search for the band edges over many further k-points) on 16 vCPUs (AMD EPYC).", "Together these used 17 vCPU-minutes."]}}